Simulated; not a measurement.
{"formula": "AcRhH6", "space_group": "R-3m", "property": "electric field gradients and quadrupole couplings", "method": {"name": "r²SCAN", "program": "dft", "known_error": "In our tests on 74 crystals, 83 quadrupole couplings of various elements lay typically 10% from the measured ones, and within 25% four times in five, though small ones can be far off."}, "notes": ["The gradients are for atoms at rest. Vzz is the tensor's principal value of largest size. A coupling is the size of eQVzz/h, for the isotope's tabulated quadrupole moment Q (Stone, IAEA, INDC(NDS)-0833, 2021).", "We haven't compared a gradient at Ac with measurement, so the known error doesn't cover it.", "Our tests had no ²H.", "The values leave out spin–orbit coupling.", "The remaining notes are on the crystal's structure and ground state.", "The gap in r²SCAN is typically 20 to 30% too narrow, by our tests."], "values": {"sites": {"Ac": {"Vzz_1e21_V_per_m2": 13.6, "asymmetry": 0.0}, "Rh": {"Vzz_1e21_V_per_m2": -2.86, "asymmetry": 0.0}, "H": {"Vzz_1e21_V_per_m2": 1.04, "asymmetry": 0.33, "Vzz_axis": "towards a neighbouring Rh", "isotope": "2H", "quadrupole_coupling_size_MHz": 0.072, "highest_NQR_line_MHz": 0.06}}}, "structure": {"cell": {"a": 4.805, "c": 12.141}, "sites": [["Ac", "3a", 0, 0, 0], ["Rh", "3b", 0, 0, 0.5], ["H", "18h", 0.1678, 0.8322, 0.2403]], "relaxed_in": "r²SCAN", "starting_structure": "a calculated one from the Alexandria database"}, "ground_state": {"method": "r²SCAN", "program": "dft", "energy_above_hull_meV_per_atom": 0, "magnetic_order": "none"}, "run_times": {"this_property": ["r²SCAN single point with electric field gradients (8 atoms, 8×8×8 k-mesh): 17 s on 4 vCPUs (Intel Xeon)."]}}